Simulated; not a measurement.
{"formula": "Hf2Cu", "space_group": "I4/mmm", "property": "optical response and colour of a metal", "method": {"name": "r²SCAN", "program": "dft", "known_error": "In our tests on 21 metals, its reflectance near 633 nm missed the measured one by 4 percentage points in the median, but by 19 to 28 in copper, TiN and AuAl₂, and in an earlier test by 38 in VN."}, "notes": ["The spectrum is that of independent particles, without local fields or spin–orbit coupling. The free electrons' damping isn't calculated, but taken as 0.1 eV. The transitions between bands are smeared by 0.1 eV, and their lifetimes, which would smooth peaks and dips, are left out.", "A reflectance is a flat surface's at normal incidence, and the colour is that of its mirror reflection in daylight. They and ε are means over polarisations. The film is free-standing and has that mean ε, and the sunlight is AM1.5G. The sphere is far smaller than the wavelength, and a value for a range is a mean over photon energy. The dip is the lowest clear local minimum from 390 to 750 nm, and its place is only rough.", "r²SCAN puts the filled d bands of Cu too high, so any transitions from them begin too low, in a true metal by some tenths of an eV.", "The lowest plasmon is taken as the first energy at which ε₁ rises through zero with an ε₂ under 2, or under 5 if that zero is sharp. The strongest peak of energy loss can lie far higher. Over 8 eV ε₁ often grazes zero, so the plasmon can be many eV wide, and another zero could have counted. Its energy hasn't been tested against measurement."], "structure": {"cell": {"a": 3.159, "c": 11.143}, "sites": [["Hf", "4e", 0, 0, 0.344], ["Cu", "2a", 0, 0, 0]], "relaxed_in": "r²SCAN", "starting_structure": "a measured one from the Crystallography Open Database"}, "values": {"unscreened_plasma_energy_of_free_electrons_eV": 3.58, "least_unscreened_plasma_energy_over_polarisations_eV": 3.08, "polarisation_of_plasmon_and_onset": "across c", "lowest_plasmon_eV": 15.96, "interband_onset_eV": null, "reflectance_percent": {"450 nm": 53, "550 nm": 51, "633 nm": 50, "650 nm": 52}, "permittivity_at_633_nm": {"ε1": 2.7, "ε2": 18}, "dip_in_reflectance": {"wavelength_nm": 620, "reflectance_percent": 50}, "interband_ε2": {"0.5 eV": 62, "0.75 eV": 43, "1 eV": 39, "1.25 eV": 30, "1.5 eV": 25, "2 eV": 18, "3 eV": 19, "5 eV": 9.5}, "colour_CIELAB": {"L*": 77, "a*": -1, "b*": -2, "C*": 2}, "sunlight_absorbed_by_an_opaque_piece_percent": 43, "daylight_through_a_10_nm_film_percent": 22, "width_of_hyperbolic_range_eV": 0.0, "absorption_of_a_small_sphere_in_water_um2_per_um3": {"400 to 700 nm": 12, "700 to 1350 nm": 5.2}, "mean_interband_ε2_from_800_to_2500_nm": 38}, "ground_state": {"method": "r²SCAN", "program": "dft", "energy_above_hull_meV_per_atom": 0, "magnetic_order": "none"}, "notes_on_the_results": {"notes": ["The free electrons' plasma energy is 3.58 eV (3.8 across c and 3.1 along c). The plasmon is given for light polarised across c, where the crystal conducts best. That polarisation's ε₁ first rises through zero at 0.82 eV, but with an ε₂ of 38 that is too damped to count as a plasmon. The lowest zero that is sharp, or has little loss, is the plasmon at 15.96 eV.", "Up to 8 eV, the mean ε₂ of the transitions between bands has a local peak of 10 at 5.7 eV. For light polarised across c, the ε₂ of the transitions between bands is already over 1 at 0.3 eV, the lowest energy that is looked at, so no onset is given. A clear window, in which it stays under 1 just above the plasmon, is looked for only where the plasmon lies under 5 eV.", "At 633 nm, by axis, ε is 6.6 + 17i across c and −5.1 + 19i along c. Depending on the polarisation, it reflects 46% across c and 58% along c, a contrast of 12 points.", "The absorption of a small sphere of it in water has no strong, clear peak between 0.5 and 5 eV, but rises to 49 μm² per μm³ by 5 eV. The sphere's plasmon needs ε₁ near −3.5 and a small ε₂.", "From 1.57 eV to 2.60 eV, ε₁ is negative for one polarisation and positive for another, and that is the widest of several such stretches. But to count as hyperbolic it has to be larger in size than ε₂ in both, and no such range is 0.05 eV wide. Within that stretch it comes nearest at 1.92 eV, where ε is 5.9 + 17i across c and −7.0 + 19i along c."]}, "run_times": {"this_property": ["r²SCAN single point with independent-particle optics (3 atoms, 1,125 k-points, 27 empty bands): 4.5 min on 4 vCPUs (AMD EPYC)."]}}